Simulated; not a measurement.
{"property": "capture of carriers at a defect's level", "host": "α-Al₂O₃", "formula": "Al2O3", "space_group": "R-3c", "defect": "Y on a site of Al next to an interstitial O", "symbol": "Y_Al–O_i", "level": "(+2/+1)", "method": "Every value is calculated by DFT, and not measured, in our plane-wave PAW DFT code. Each is under its method's name: the screened hybrid HSE06; DD-r²SCAN, which is r²SCAN with a share of 1/ε∞ = 0.322 of unscreened exact exchange; the middle-range hybrid HISS; or plain r²SCAN, whose gap is too narrow. The cell has 190 sites, on r²SCAN's lattice, with one mean-value k-point and smooth cutoffs centred on 510 eV (HSE06 and HISS) and 540 eV (DD-r²SCAN and r²SCAN). Each charge's start came from a search of many sites, shapes and spins in r²SCAN and HSE06, on an earlier build. HSE06 relaxed those starts. To find two states that a downhill path joins, one charge's structure is then given the other charge and relaxed. Each method relaxed both states at those spins, and followed each along the line through the minima, with closed shells kept unpolarised. Lower electronic states were searched for at both minima's structures, and not at the other points. The points take a looser SCF tolerance than the default, which moved a test's energy by under 0.2 meV. Where the carrier leaves its orbital on the defect, the difference of the two curves is extended as a straight line. Levels have Kumagai and Oba's correction (Phys. Rev. B 89, 195205), and count from that method's own band edges. The ions beyond the cell are added, as a second vibration that a point charge displaces, to the relaxation energies, Huang–Rhys factors, light, barriers and cross-sections. Cross-sections follow Alkauskas, Yan and Van de Walle (Phys. Rev. B 90, 075202), on each method's anharmonic curves. All take HSE06's electron–phonon coupling with the bands within 26 meV of the edge, uncorrected for the cell's charge, and a point charge's Sommerfeld factor at HSE06's harmonic mean mass. That analysis is by our own code. There is no spin–orbit coupling, dispersion term, vibrational entropy or narrowing of the gap by vibrations.", "lab_check": {"result": "This kind missed most of the marks that were set before it was compared with measurements. Only its levels passed. The figures are HSE06's, mostly for Si, Ge and GaN, and no gate oxide or silicon nitride was checked.", "levels": "Passed in HSE06 and DD-r²SCAN, and missed in the other two. 55 of 57 were found, and missed by 0.13 eV on average (10% of the gap), and by up to 0.67. DD-r²SCAN's missed by 0.13, HISS's by 0.18 and r²SCAN's by 0.28. Differences within a host missed by 0.14 eV, which is 90% of their mean size, though those over 0.2 eV had the right sign in 93% of pairs. The only three in oxides (Ga₂O₃ and ZnO) were all about 0.4 eV too shallow (34 to 71% of their depth). HSE06's gaps of GaN and AlN are 8% too narrow, and the other hybrids' 5 to 16% too wide. Oxides' gaps may be further off.", "relaxation_energies": "Missed. 20 were too large by 0.17 eV on average (53% of the measured mean), as an offset and not a factor, and the other hybrids' were larger still. In GaN about 0.07 eV of that comes from how the measured ones are defined. Changes within a host were good to 28%, and those over 0.1 eV had the right sign in 96% of pairs. Ten phonon energies were 37% too low, largely as they leave out the ions beyond the cell.", "light": "Missed. All 16 energies were too low, by 0.45 eV on average (17%; DD-r²SCAN's missed by 12% and HISS's by 11%) and by up to 1.3 in ZnO, though changes over 0.2 eV within a host all had the right sign. Ten widths in GaN were within 11% on average, but their order was unreliable.", "cross_sections": "Missed badly. 30 of 44 got a value. The 16 that release under three times their relaxation energy were off by a median factor of 10, and by up to 10⁵. The other 14 were off by a median factor of about 6,000, and by up to 10¹⁰ or more, nearly all too low, as were all 7 at attractive centres.", "barriers": "Missed. The cross-sections' own had a value for only 11, which missed by 0.02 eV on average, or as much as their size. Of the 16 classical barriers on the curves, 8 were under 0.1 eV, and the rest were 0.12 to 2.3 eV. So a high barrier or a small cross-section here doesn't show that the real capture is slow."}, "known_error": "A random sample, of 69 levels of 25 defects, was repeated in HSE06 in a cell about twice as large, at one k-point. In gaps over 2 eV the levels moved by 0.3% of the gap on average, the relaxation energies by 1.5% of their mean and the barriers by 5% of theirs. In narrower gaps those were 1.3%, 7% and 27%, the last mostly in a few cases. Cross-sections typically moved under twofold, but at worst by over 10⁵ (in Ge). By the later, fuller set of those repeats, about one in nine distances between the minima, and one in seven Huang–Rhys factors, moved by 10% or more. Searching 26 crossings in all coordinates changed their barriers by about 20% of their mean, and lowered 5 by over 0.1 eV. In a small cell, VASP's HSE06 repeated 172 sums of the two relaxation energies to 0.3% of their mean in the wider gaps, and to 0.5% in the narrower. In one more it ended in another electronic state, and was 55% higher. A barrier that rests on an extended curve is rough. Searching 61 defects again, with three times the random moves, found a lower state at 7 of their 183 stable charges (4%).", "definitions": "Q is the mass-weighted distance along the straight line from the higher charge's minimum (x = 0) to the lower's (x = 1). A charge's relaxation energy is its energy at the other's structure above its own minimum. Its phonon energy is from the cell's curvature along Q about that minimum, and its Huang–Rhys factor counts the phonons in its relaxation. A barrier on the curves is the least classical energy at which the two states meet, with the carrier at its band's edge. Tunnelling or a crossing off the line can make a real activation energy far lower, and a repulsive centre's field adds to it. Marcus's is (released − λ)²/4λ, for the mean relaxation energy λ, where the two are within twofold. A capture is inverted if it releases more than the final charge's relaxation energy. Light's energies are vertical ones, between the level and that band's edge. They're given where they lie in the gap and both charges keep the carrier on the defect, and don't show that it glows. A width is at half height, for a Gaussian. It takes one vibration along the line for all those in the cell, and so is narrower than they would give wherever soft and stiff ones both take part. A cross-section is for direct capture by many phonons alone, into one final structure, and is the coefficient over √(3kT/m), with the density-of-states mass. It leaves out capture through excited or hydrogen-like states, other vibrations, Auger capture and light, so a real one can be far larger. The carrier is taken to be in its band, though many oxides trap holes by themselves. A host's atom between the sites, with an empty site beside it, has sometimes just swung aside by about 1 Å, with its bonds whole. A small v is a vacancy.", "notes_with_values_in_HSE06_unless_they_name_another_method": ["Some of these results are doubtful; see the notes after them."], "band_gap_eV": {"HSE06": 8.11, "DD-r²SCAN": 10.15, "HISS": 9.45, "r²SCAN": 7.15}, "level_above_valence_band_eV": {"HSE06": 0.48, "DD-r²SCAN": 1.52, "HISS": 0.97, "r²SCAN": -0.14}, "distance_between_the_minima_u½Å": {"HSE06": 2.26, "DD-r²SCAN": 2.4, "HISS": 2.39, "r²SCAN": 2.08}, "longest_move_of_an_atom_Å": {"HSE06": 0.22, "DD-r²SCAN": 0.22, "HISS": 0.22, "r²SCAN": 0.19}, "part_of_each_relaxation_energy_from_ions_beyond_the_cell_eV": 0.39, "states": [{"charge": 2, "net_spin_μB": 2, "structure_in_HSE06": "One Y lies 0.37 Å from a 6-fold site of Al, with 8 O at 2.07 to 2.96 Å. One O lies between the sites, with 1 O at 1.37 Å, 1 Al at 1.81 Å and 1 Y at 2.37 Å. Those two atoms are 2.37 Å apart. Of the host's other atoms, these have drawn apart: Al–O from 1.86 to 2.54 Å.", "relaxation_is_a_rough_one_from_an_extended_curve_in": "HSE06, HISS and r²SCAN", "relaxation_energy_eV": {"HSE06": 1.54, "DD-r²SCAN": 1.74, "HISS": 1.78, "r²SCAN": 0.9}, "phonon_energy_meV": {"HSE06": 44, "DD-r²SCAN": 47, "HISS": 47, "r²SCAN": 38}, "Huang_Rhys_factor": {"HSE06": 30.0, "DD-r²SCAN": 33.0, "HISS": 33.0, "r²SCAN": 17.0}}, {"charge": 1, "net_spin_μB": 1, "structure_in_HSE06": "One Y lies 0.33 Å from a 6-fold site of Al, with 8 O at 2.07 to 3.02 Å. One O lies between the sites, with 1 O at 1.37 Å, 1 Al at 1.81 Å and 1 Y at 2.42 Å. Those two atoms are 2.42 Å apart. Of the host's other atoms, these have drawn apart: Al–O from 1.86 to 2.56 Å.", "relaxation_energy_eV": {"HSE06": 1.65, "DD-r²SCAN": 1.93, "HISS": 1.94, "r²SCAN": 1.1}, "phonon_energy_meV": {"HSE06": 50, "DD-r²SCAN": 50, "HISS": 50, "r²SCAN": 48}, "Huang_Rhys_factor": {"HSE06": 29.0, "DD-r²SCAN": 34.0, "HISS": 34.0, "r²SCAN": 18.0}}], "electron_capture": {"reaction": "Y_Al–O_i(+2) + e⁻ → Y_Al–O_i(+1)", "centre": "attractive", "energy_released_eV": {"HSE06": 7.64, "DD-r²SCAN": 8.63, "HISS": 8.47, "r²SCAN": 7.3}, "barrier_rests_on_an_extended_curve_in": "HSE06, DD-r²SCAN, HISS and r²SCAN", "barrier_on_the_curves_eV": {"HSE06": "over 2.5", "DD-r²SCAN": "over 2.5", "HISS": "over 2.5", "r²SCAN": "over 2.5"}, "Marcus's_barrier_eV": {"HSE06": "over 2.5", "DD-r²SCAN": "over 2.5", "HISS": "over 2.5", "r²SCAN": "over 2.5"}, "emitted_light_eV": {"HSE06": 5.99, "DD-r²SCAN": 6.69, "HISS": 6.54, "r²SCAN": 6.19}, "its_width_at_0_K_eV": {"DD-r²SCAN": 0.78, "HISS": 0.79, "r²SCAN": 0.56}, "doubts_on_the_cross_section": "In HSE06 the capture releases over three times its relaxation energy, where one vibration gives far too little, and other routes usually take over. The coupling was taken at a minimum beyond the stretch over which the curves follow one orbital, so it may be another orbital's. An attractive centre often captures much faster through its hydrogen-like states.", "direct_multiphonon_cross_section_at_300_K_cm²": {"HSE06": "under 1e-24", "DD-r²SCAN": "under 1e-24", "HISS": "under 1e-24", "r²SCAN": "under 1e-24"}, "in_HSE06": {"coupling_eV_per_u½Å": 0.013, "coupling_taken_at": "Y_Al–O_i(+2)", "Sommerfeld_factor_at_300_K": 20.0}}, "hole_capture": {"reaction": "Y_Al–O_i(+1) + h⁺ → Y_Al–O_i(+2)", "centre": "repulsive", "energy_released_eV": {"HSE06": 0.48, "DD-r²SCAN": 1.52, "HISS": 0.97, "r²SCAN": -0.14}, "barrier_rests_on_an_extended_curve_in": "HSE06, HISS and r²SCAN", "barrier_on_the_curves_eV": {"DD-r²SCAN": 0.01}, "Marcus's_barrier_eV": {"HSE06": 0.2, "DD-r²SCAN": 0.01, "HISS": 0.1, "r²SCAN": 0.33}, "absorbed_light_that_frees_the_carrier_eV": {"HSE06": 2.12, "DD-r²SCAN": 3.46, "HISS": 2.91, "r²SCAN": 0.96}, "doubts_on_the_cross_section": "The coupling was taken at a minimum beyond the stretch over which the curves follow one orbital, so it may be another orbital's.", "direct_multiphonon_cross_section_at_300_K_cm²": {"HSE06": 4.4e-22, "DD-r²SCAN": 3.2e-19, "HISS": 1.4e-20, "r²SCAN": "under 1e-24"}, "its_range_among_the_hybrids_in_decades": 2.9, "in_HSE06": {"coupling_eV_per_u½Å": 0.0048, "coupling_taken_at": "Y_Al–O_i(+2)", "Sommerfeld_factor_at_300_K": 0.0013, "coefficient_at_300_K_cm³_per_s": 3.5e-15, "cross_section_cm²": {"150 K": 8.8e-24, "450 K": 4.3e-21}, "its_activation_energy_near_300_K_eV": 0.15}}, "agreement_between_methods": {"the_level_lies": {"in the gap's lower half": "HSE06, DD-r²SCAN and HISS", "outside the gap": "r²SCAN"}, "the_lower_barrier_on_the_curves_is": {"the hole's": "HSE06, DD-r²SCAN, HISS and r²SCAN"}, "the_electron's_capture_is": {"inverted": "HSE06, DD-r²SCAN, HISS and r²SCAN"}, "the_hole's_capture_is": {"not inverted": "HSE06, DD-r²SCAN, HISS and r²SCAN"}, "range_of_λ_among_the_hybrids_as_percent_of_its_mean": 15}, "atoms_in_HSE06": {"orbital_that_takes_the_carrier": "By Löwdin's projections at x = 0.5 and one k-point, which can make like atoms differ, it has 52% on O11 (mostly p), 22% on O6 (mostly p) and 6% on O13 (mostly p), and 9% on the half of the atoms that is furthest from the defect.", "bonds_and_near_distances_that_change_most_Å_from_+2_to_+1": ["O11–Al2 2.408 → 2.063", "O6–O11 2.16 → 2.30", "O11–Al4 1.925 → 1.797", "O6–Y1 2.210 → 2.088", "Al3–O12 1.874 → 1.984", "Al2–O9 1.773 → 1.878", "O10–Y1 3.166 → 3.253"], "columns": "atom | place at x = 0, in Å from the defect's middle | move to x = 1, in Å | moments at x = 0 and 1, in μB | Bader charges likewise", "nearest_atoms": ["Y1 | 0.81 0.87 0.05 | 0.08 -0.03 0.03 | 0.02 0.00 | 2.23 2.23", "O1 | -0.81 -0.87 -0.05 | 0.04 -0.06 0.01 | 0.28 0.29 | -0.61 -0.59", "O2 | -0.42 -2.14 -0.40 | 0.01 -0.06 -0.02 | 0.06 0.07 | -0.88 -0.88", "Al1 | -1.77 -0.26 -1.46 | 0.06 0.02 0.03 | 0.02 0.02 | 2.59 2.59", "O3 | 1.96 2.50 -0.48 | 0.00 0.02 0.01 | 0.00 0.00 | -1.65 -1.65", "O4 | 0.17 -0.60 1.77 | 0.02 -0.01 0.01 | 0.53 0.49 | -1.21 -1.24", "O5 | 1.76 -0.90 -0.47 | 0.01 -0.05 -0.01 | 0.00 0.00 | -1.64 -1.64", "O6 | -1.28 1.28 -0.56 | 0.21 -0.07 0.01 | 0.21 0.00 | -1.50 -1.64", "O7 | 0.10 2.16 1.77 | 0.01 0.00 0.00 | 0.00 0.00 | -1.67 -1.67", "O8 | 2.37 0.91 1.75 | 0.03 0.01 0.03 | 0.01 0.00 | -1.67 -1.67", "O9 | 0.24 2.37 -2.59 | -0.06 0.03 0.00 | 0.00 0.00 | -1.73 -1.72", "O10 | -0.74 3.58 -0.47 | -0.01 0.02 0.02 | 0.00 0.00 | -1.71 -1.72", "Al2 | -1.41 2.43 -1.94 | -0.12 -0.02 0.14 | 0.01 0.00 | 2.58 2.59", "Al3 | -3.96 0.83 0.48 | 0.06 0.11 -0.08 | 0.01 0.00 | 2.59 2.59", "O11 | -3.12 2.36 -0.25 | 0.07 0.02 -0.17 | 0.62 0.00 | -1.15 -1.72", "O12 | -4.59 -0.39 1.74 | 0.00 0.03 -0.02 | 0.00 0.00 | -1.73 -1.72", "O13 | -4.59 2.15 1.74 | -0.01 0.01 0.00 | 0.06 0.00 | -1.68 -1.72", "Al4 | -3.92 3.73 -1.34 | 0.00 -0.03 0.06 | 0.01 0.00 | 2.59 2.59", "O14 | -5.51 3.54 -0.44 | -0.04 0.01 0.00 | 0.03 0.00 | -1.70 -1.73"]}, "curves_in_HSE06": {"columns": "x | Q in u½Å | the cell's energy in eV above its own minimum, of Y_Al–O_i(+2) | of Y_Al–O_i(+1). Brackets mark a point that the curve leaves out, as one charge's electrons are changing their state there or before it, and a dash one that wasn't obtained.", "points": ["-1.44 | -3.25 | 2.601 | –", "-1.06 | -2.40 | 1.403 | –", "-0.70 | -1.59 | 0.606 | –", "-0.35 | -0.79 | 0.149 | (1.636)", "0.00 | 0.00 | 0.000 | (1.252)", "0.25 | 0.57 | 0.072 | 0.783", "0.50 | 1.13 | 0.278 | 0.359", "0.75 | 1.70 | (0.580) | 0.092", "1.00 | 2.26 | (0.837) | 0.000", "1.31 | 2.97 | (1.012) | 0.154", "1.61 | 3.64 | – | 0.620", "1.89 | 4.28 | – | 1.427", "2.17 | 4.92 | – | 2.637"]}, "host_crystal": {"primitive_cell_Å": ["-4.7596 0.0000 0.0000", "2.3798 -4.1219 0.0000", "-2.3798 1.3740 4.3321"], "supercell_matrix": [[-2, -3, -1], [0, 2, -1], [3, 0, -1]], "nearest_image_Å": 12.7, "means_over_directions_in_r²SCAN": {"optical_permittivity": 3.1, "static_permittivity": 10.1, "mean_longitudinal_optical_phonon_meV": 108}, "masses_of_one_band_and_valley_in_HSE06": {"electron": {"density_of_states": 0.38, "harmonic_mean": 0.38}, "hole": {"density_of_states": 2.1, "harmonic_mean": 0.9}}}, "notes_on_the_results": {"notes_with_values_in_HSE06_unless_they_name_another_method": ["This Y_Al–O_i(+1) lies 0.22 eV above the lowest that was found at that charge, and so is metastable. The level between the two charges' lowest states is at 0.25 eV from the valence band's edge.", "In HSE06 the carrier changes its orbital on the defect between the minima. The curves keep to one orbital, so barriers beyond that change are less sure.", "In r²SCAN the level lies outside the gap, so one of the two charges would give up its carrier to a band."]}, "run_times": ["HSE06 relaxation and search for lower electronic states in our DFT code, 4 runs (191 atoms): 22 to 45 s each on one H100.", "HSE06 in our DFT code: both charges' relaxations, the points of both curves, and the searches for lower electronic states (191 atoms): 232 s on one H100.", "HSE06 relaxation of the perfect supercell, and band edges in the primitive cell, in our DFT code (190 atoms): 22 s on one H200.", "HSE06 electron–phonon couplings with the band edges in our DFT code (191 atoms): 72 s on one H100.", "DD-r²SCAN in our DFT code: both charges' relaxations, the points of both curves, and the searches for lower electronic states (191 atoms): 313 s on one H100.", "DD-r²SCAN relaxation of the perfect supercell, and band edges in the primitive cell, in our DFT code (190 atoms): 14 s on one H200.", "HISS in our DFT code: both charges' relaxations, the points of both curves, and the searches for lower electronic states (191 atoms): 250 s on one H100.", "HISS relaxation of the perfect supercell, and band edges in the primitive cell, in our DFT code (190 atoms): 28 s on one H200.", "r²SCAN in our DFT code: both charges' relaxations, the points of both curves, and the searches for lower electronic states (191 atoms): 736 s on 32 vCPUs (Intel Xeon 6975P-C).", "r²SCAN relaxation of the perfect supercell, and band edges in the primitive cell, in our DFT code (190 atoms): 12 s on 32 vCPUs (AMD EPYC)."]}